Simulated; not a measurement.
{"formula": "AgMg2InS4", "space_group": "I-42m", "property": "point defect", "of": {"defect": "Mg on In's site"}, "method": {"name": "DD-RSH-CAM supercell at one k-point, with the atoms held where r²SCAN left them after a search in PBEsol, and corrected for its size", "program": "VASP 6.6.1, with our DFT code for the band gap and the permittivities, and pydefect 0.10.1 for the correction", "known_error": "This sort of defect wasn't checked systematically, but donors' levels deeper than 0.1 eV were 0.4 eV from measured ones on average, and anion vacancies' 0.2 eV."}, "notes": ["Charges from +3 to −1 were calculated, in a supercell of 48 atoms whose images lie 10.8 Å apart. There, at one mean-value k-point, away from Γ, VASP relaxed 15 defect structures with PBEsol, and then, with r²SCAN, the best at each charge that the defect held. A relaxation stops, often at its first step in the second functional, once it is predicted to gain under 4 meV more in the first or 8 meV in the second, and that gain is counted. One that runs out of steps may have up to 50 meV left. The size correction (after Kumagai and Oba) uses a static permittivity of 7.4 to 7.6 by axis.", "This Mg has no valence electron left to give once the defect's charge is −1, so at +1 the further holes are on the host's atoms. Only the nearest neighbours are listed, so longer bonds may be left out.", "The remaining notes are on the crystal's structure and ground state.", "r²SCAN puts Cu's and Ag's filled d levels too high, so such a compound's gap is typically 0.6 to 1.1 eV too narrow, and can close."], "caution": "Some of these results are doubtful; see the notes after them.", "structure": {"cell": {"a": 5.797, "c": 11.238}, "sites": [["Ag", "2a", 0, 0, 0], ["Mg", "4d", 0, 0.5, 0.25], ["In", "2b", 0, 0, 0.5], ["S", "8i", 0.2429, 0.2429, 0.3698]], "relaxed_in": "r²SCAN", "starting_structure": "a calculated one from the Alexandria database"}, "values": {"host_band_gap_eV": 3.61, "stable_charges": [1, -1], "transition_levels": [{"charges": "+1/-1", "above_valence_band_eV": 1.18, "below_conduction_band_eV": 2.44}]}, "ground_state": {"method": "r²SCAN", "program": "our DFT code", "energy_above_hull_meV_per_atom": 15, "magnetic_order": "none"}, "notes_on_the_results": {"notes": ["VASP then ran DD-RSH-CAM on three of the defect's structures and on the perfect cell, with the atoms held. Those are the states that were stable in r²SCAN or might become so, and the hybrid hasn't tested any other charge. The valence-band top is the perfect cell's highest level, moved by r²SCAN's step from its k-point to the true top, and the gap of 3.6 eV is DD-RSH-CAM's by our DFT code. DD-RSH-CAM's share of exact exchange falls from 100% at short range to 21% at long range, which is the inverse of the crystal's electronic permittivity, and is half way between at 0.4 Å.", "As the Fermi level rises through the gap, the defect's charge goes from +1 to −1. (+1/−1) lies 1.18 eV above the valence-band top and 2.44 eV below the conduction-band bottom. It takes more than one electron at once (negative U), and there the charge 0 lies 0.45 eV higher.", "Counting from the valence-band top, the study from r²SCAN's energies, in HSE06's gap of 2.8 eV, has (+1/0) unsettled at 0.32 eV; (0/−1) at 0.67 eV. That puts (0/−1) 2.15 eV below HSE06's conduction-band bottom. That study's energy at a charge of 0 isn't plain r²SCAN's, whose self-interaction tends to spread a carrier. The trapped hole's energy is taken from its orbital, as calculated in the same structure without that carrier.", "At a charge of −1, it has 4 S at 2.42 Å, where In had 4 S at 2.47 Å. At a charge of +1, it has 4 S at 2.34 to 2.50 Å, where In had 4 S at 2.47 Å, and lies 0.5 Å off the site, and 2 S atoms have moved 1.0 Å off their sites, and two S have formed a bond of 2.12 Å.", "With self-interaction taken out, the study in r²SCAN traps a hole 0.67 eV from the valence-band top, at a charge of 0. Methods can differ by half an eV or more on such a carrier, even on one structure."]}, "run_times": {"this_property": ["Our DFT code, r²SCAN DFPT permittivity and Born charges with their ground state (8 atoms, 75 k-points, further k-points of its own for the field's response): 34 s on 4 vCPUs (AMD EPYC).", "Our DFT code, RPA@r²SCAN dielectric matrix at one q-point with its ground state (8 atoms, 4 k-points, 788 empty bands, 150 eV screening cutoff): 19 s on 16 vCPUs (AMD EPYC).", "Our DFT code, DD-RSH-CAM single point (8 atoms, 75 k-points): 38 s on 16 vCPUs (AMD EPYC).", "Our DFT code, r²SCAN single point (8 atoms, 75 k-points): 7 s on 4 vCPUs (AMD EPYC).", "Our DFT code, HSE06 single point (8 atoms, 75 k-points): 27 s on 16 vCPUs (AMD EPYC).", "Our DFT code, r²SCAN single point with band energies (8 atoms, 5×5×5 k-mesh, bands at 4 k-points): 8 s on 4 vCPUs (AMD EPYC).", "Our DFT code, r²SCAN DFPT Γ-point phonons, permittivity and Born charges with their ground state (8 atoms, 75 k-points, further k-points of its own for the field's response): 19 s on 16 vCPUs (AMD EPYC).", "pydefect, finite-size charge corrections, 22 runs: 2 to 4 s each on 4 vCPUs (AMD EPYC), summing to 49 s.", "Its runs, timed or not, include those on the perfect crystal, and the semilocal search for the defect's structures."]}}